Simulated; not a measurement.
{"formula": "Cs2RbPO4", "space_group": "Imm2", "property": "effective masses", "method": {"name": "r²SCAN without spin–orbit coupling or phonons, as the bare bands' conductivity masses, averaged over each edge's carriers at 300 K", "program": "The DFT code and BoltzTraP2 26.3.1", "known_error": "We have no test on bands as narrow as its holes', whose masses depend strongly on the functional, and whose real carriers often hop as small polarons, while in our tests the electrons' masses of 12 semiconductors were 8% off HSE06's."}, "notes": ["A carrier's mass is the harmonic mean over directions.", "The distance to the next band is the least at one k-point, among the states within 0.1 eV of the edge.", "The remaining notes are on the crystal's structure and ground state.", "The gap in r²SCAN is typically 20 to 30% too narrow, by our tests."], "values": {"electron_mass_mₑ": 0.55, "electron_masses_by_direction_mₑ": {"along b": 0.46, "along a": 0.58, "along c": 0.64}, "electron_density_of_states_mass_mₑ": 0.54, "effective_density_of_conduction_states_at_300_K_per_cm3": 1e+19, "conduction_bottom_at": "Γ", "distance_to_the_next_conduction_band_eV": 1.19, "hole_mass_mₑ": 8.6, "hole_masses_by_direction_mₑ": {"along b": 4.1, "along c": 16, "along a": 22}, "hole_density_of_states_mass_mₑ": 9.1, "effective_density_of_valence_states_at_300_K_per_cm3": 6.8e+20, "valence_top_at": "Γ", "distance_to_the_next_valence_band_eV": 0.0}, "structure": {"cell": {"a": 6.271, "b": 8.401, "c": 6.584}, "sites": [["Cs", "4d", 0, 0.2434, 0], ["Rb", "2a", 0, 0, 0.4817], ["P", "2b", 0, 0.5, 0.5595], ["O", "4c", 0.299, 0, 0.1977], ["O", "4d", 0, 0.3474, 0.4268]], "relaxed_in": "r²SCAN", "starting_structure": "a calculated one from the Open Quantum Materials Database"}, "ground_state": {"method": "r²SCAN", "program": "dft", "energy_above_hull_meV_per_atom": 37, "magnetic_order": "none"}, "run_times": {"this_property": ["r²SCAN single point with band energies, 3 runs (8 atoms, 4×4×4 k-mesh): from 16 s (bands at 25 k-points) to 25 s (bands at 103 k-points) on 4 vCPUs (Intel Xeon), summing to 59 s.", "r²SCAN single point with band energies, 3 runs (8 atoms, 4×4×4 k-mesh): from 5 s (bands at 199 k-points) to 16 s (bands at 320 k-points) on 16 vCPUs, summing to 34 s.", "BoltzTraP2, band interpolation and Boltzmann transport (8 atoms, 4 bands, 365 irreducible k-points): 19 s on 4 vCPUs (AMD EPYC).", "Together these used 14 vCPU-minutes."]}}